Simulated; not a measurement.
{"formula": "GaAl3P4", "space_group": "P-43m", "property": "point defect", "of": {"defect": "interstitial P"}, "method": {"name": "HSE06 supercell at one k-point, with the atoms relaxed from where r²SCAN left them after a search in PBEsol, and corrected for its size, with r²SCAN's changes of energy in a larger supercell of 96 atoms", "program": "VASP 6.6.1, with our DFT code for the band gap and the permittivities, and pydefect 0.10.1 for the correction", "known_error": "This sort of defect wasn't checked systematically, but donors' levels deeper than 0.1 eV were 0.3 eV from measured ones on average, and anion vacancies' 0.5 eV; those tests had no larger supercell and no relaxation in the hybrid."}, "notes": ["VASP then relaxed the perfect cell and eight of the defect's structures in HSE06, on the same lattice. The perfect cell's atoms hardly moved. The valence-band top is the perfect cell's highest level, moved by r²SCAN's step from its k-point to the true top, and the gap of 2.3 eV is HSE06's by our DFT code.", "Each charge's spin was chosen in PBEsol, at a k-point that splits degenerate levels, so a higher one may be the true one. Only its likeliest places were calculated, so a lower one may have been missed. Only the nearest neighbours are listed, so longer bonds may be left out.", "The remaining notes are on the crystal's structure and ground state.", "The gap in r²SCAN is typically 20 to 30% too narrow, by our tests."], "caution": "Some of these results are doubtful; see the notes after them.", "structure": {"cell": {"a": 5.474}, "sites": [["Ga", "1a", 0, 0, 0], ["Al", "3c", 0, 0.5, 0.5], ["P", "4e", 0.2502, 0.2502, 0.2502]], "relaxed_in": "r²SCAN", "starting_structure": "an ordered model of a disordered alloy, made by putting other elements into a structure from the Materials Project or the Crystallography Open Database and relaxing it with the learned potential PET-OMat"}, "values": {"host_band_gap_eV": 2.31, "stable_charges": [3, 1, -1], "further_charges_may_be_stable": true, "transition_levels": [{"charges": "+3/+1", "above_valence_band_eV": 0.13, "below_conduction_band_eV": 2.18}, {"charges": "+1/-1", "above_valence_band_eV": 1.35, "below_conduction_band_eV": 0.97}]}, "ground_state": {"method": "r²SCAN", "program": "our DFT code", "energy_above_hull_meV_per_atom": 3, "magnetic_order": "none"}, "notes_on_the_results": {"notes": ["Charges from +3 to −3 were calculated, in a supercell of 48 atoms whose images lie 9.5 Å apart. There, at one mean-value k-point, away from Γ, VASP relaxed 37 defect structures with PBEsol, and then, with r²SCAN, the best at each charge that the defect held. A relaxation stops, often at its first step in the second functional, once it is predicted to gain under 4 meV more in the first or 8 meV in the second, and that gain is counted. One that runs out of steps may have up to 50 meV left. The size correction (after Kumagai and Oba) uses a static permittivity of 10.0.", "With r²SCAN, VASP also relaxed the states that are stable or nearly so in a larger supercell, of 96 atoms whose images lie 13.4 Å apart, and corrected them likewise. That changed their energies by −0.07 eV at +3, +0.02 eV at +2, +0.04 eV at +1, +0.16 eV at 0 and +0.16 eV at −1. HSE06 wasn't run in that cell, and its energies at those charges are given the same changes. A still larger cell might move a level by up to as much again, either way.", "As the Fermi level rises through the gap, the defect's charge goes from +3 to +1, then −1. (+3/+1) lies 0.13 eV above the valence-band top and 2.18 eV below the conduction-band bottom. It takes more than one electron at once (negative U), and there the charge +2 lies 0.23 eV higher. (+1/−1) lies 1.35 eV above the valence-band top and 0.97 eV below the conduction-band bottom. It takes more than one electron at once, but there the charge 0 lies 0.04 eV higher, so near that a negative U isn't shown.", "Counting from the valence-band top, the study from r²SCAN's energies, in the same gap, has (+3/+1) at 0.15 eV; (+1/0) at 1.26 eV; (0/−1) at 1.33 eV.", "At a charge of −1, it has 1 P at 2.18 Å and 3 Al at 2.25 to 2.43 Å, and one P atom has moved 1.1 Å away from it. At a charge of +1, it has 2 P at 2.21 Å and 1 Al at 2.23 Å, and one Al atom has moved 0.9 Å away from it. At a charge of +3, it has 4 P at 2.31 to 2.34 Å.", "The defect's own relaxation in HSE06 gained 0.02 eV at +3, 0.01 eV at +2, 0.01 eV at +1, 0.01 eV at 0, 0.01 eV at −1, 0.01 eV at −2 and 0.01 eV at −3.", "The following capture's numbers are only for information, and aren't settled, since one of its two states isn't counted as stable. At a charge of −1 the defect can capture a hole from the valence-band top, which frees 1.30 eV. The atoms then move, by 1.2 amu^½ Å in mass-weighted distance, and give 0.25 eV to phonons, so the emission peaks at 1.06 eV. Of that relaxation, 0.05 eV is the correction for the cell's size, mostly for the ions' polarisation beyond it. The motion and its forces are only those within the cell. By the forces that set off that motion, the phonons' mean energy is 41 meV, and so the Huang–Rhys factor is 6.0. That makes the band 0.24 eV wide at half its height in the cold, and 0.29 eV at 300 K. The two states' parabolas cross 1.1 eV up, which is the classical barrier to capture without light. Any error in HSE06's gap passes into these energies. This capture is at the level (0/−1), 1.30 eV above the valence-band top and 1.01 eV below the conduction-band bottom. That isn't among the levels above, since the state at a charge of 0 misses being stable by 0.04 eV where it comes nearest. In that state, with one unpaired electron and 68% of the atoms' spin on two P, it has 1 P at 2.10 Å and 3 Al at 2.29 to 2.52 Å, and one P atom has moved 1.1 Å away from it.", "That near the valence-band top, and at so high a charge, (+3/+1) may not lie in the gap at all, given the error of the correction for the cell's size."]}, "run_times": {"this_property": ["Our DFT code, r²SCAN single point (8 atoms, 54 k-points): 3 s on 4 vCPUs (AMD EPYC 9R45).", "Our DFT code, HSE06 single point with band energies (8 atoms, 54 k-points, bands at 1 k-point): 11 s on 16 vCPUs (AMD EPYC).", "Our DFT code, r²SCAN single point with band energies (8 atoms, 108 k-points, bands at 4 k-points): 4 s on 4 vCPUs (AMD EPYC).", "Our DFT code, r²SCAN DFPT Γ-point phonons, permittivity and Born charges with their ground state (8 atoms, 5×5×5 k-mesh, 5×5×5 k-mesh for the density and further k-points of its own for the field's response): 39 s on 4 vCPUs (Intel Xeon 6975P-C).", "pydefect, finite-size charge corrections, 58 runs: 1 to 3 s each on 4 vCPUs, summing to 2.0 min.", "Its runs, timed or not, include those on the perfect crystal, and the semilocal search for the defect's structures."]}}